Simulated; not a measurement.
{"formula": "Sr6HfO8", "space_group": "Fm-3m", "property": "phonon spectrum", "method": {"name": "harmonic phonons by finite displacements in r²SCAN", "program": "The DFT code for the forces and phonopy 4.13 for the interpolation, with our own scripts for the force constants and sums", "known_error": "In our tests of r²SCAN on insulators without moments, the highest optical frequency at Γ, without any longitudinal shift, was typically 1.3% from the measured one (91 crystals) and the entropy at 298 K 1.2% (62), with nine in ten within about 6 and 4%, but one soft polar mode was 30% too low."}, "notes": ["The force constants are from frozen waves at 3 distinct wavevectors, on a superlattice that is at least 14 Å across.", "The LO–TO splitting is from Born charges and ε∞ found by perturbation theory with r²SCAN.", "The sums over the modes are given whether or not the crystal survives to each temperature, and leave out anharmonicity and thermal expansion.", "An instability between the calculated wavevectors could be missed, as could a weak one to a uniform strain.", "The Debye temperature is that of a Debye spectrum with the same mean frequency, and can lie far from the usual one, which rests on the sound waves.", "The dispersion's lines are in the reciprocal axes of the conventional cell, and run from Γ up to the wave that doubles the primitive cell. A point with * is interpolated, which is least sure for the lowest branches, and can make a real mode imaginary. At ζ = 0 the longitudinal modes have their shift for that direction.", "The values leave out spin–orbit coupling.", "The remaining notes are on the crystal's structure and ground state.", "The gap in r²SCAN is typically 20 to 30% too narrow, by our tests."], "structure": {"cell": {"a": 10.132}, "sites": [["Sr", "24d", 0, 0.25, 0.25], ["Hf", "4a", 0, 0, 0], ["O", "8c", 0.25, 0.25, 0.25], ["O", "24e", 0.2098, 0, 0]], "relaxed_in": "r²SCAN", "starting_structure": "a calculated one, made by putting other elements into a structure from the Materials Project or the Crystallography Open Database and relaxing it with the learned potential PET-OMat"}, "values": {"has_imaginary_modes": false, "highest_frequency_cm-1": 581, "optical_frequencies_at_gamma_cm-1": [70, 70, 70, 117, 117, 117, 127, 127, 128, 128, 128, 175, 175, 175, 205, 205, 205, 247, 274, 274, 274, 276, 276, 276, 279, 279, 279, 314, 314, 314, 329, 329, 329, 394, 394, 394, 412, 412, 461, 461, 461, 581], "frequencies_at_zone_boundary_cm-1": {"L": [66, 66, 74, 94, 94, 104, 104, 126, 126, 136, 145, 145, 152, 152, 159, 159, 176, 196, 196, 208, 214, 262, 263, 263, 287, 287, 290, 292, 292, 306, 310, 310, 336, 375, 375, 397, 397, 398, 398, 406, 434, 434, 466, 505, 581], "X": [74, 74, 77, 93, 93, 114, 114, 126, 134, 134, 137, 144, 149, 153, 173, 175, 175, 180, 180, 203, 212, 246, 246, 275, 288, 288, 290, 290, 296, 302, 302, 336, 358, 358, 375, 392, 392, 392, 403, 438, 438, 443, 451, 469, 580]}, "dispersion_cm-1": {"(ζ, 0, 0)": {"ζ = 0": [0, 0, 0, 70, 70, 70, 117, 117, 117, 127, 127, 128, 128, 128, 175, 175, 177, 205, 205, 225, 247, 274, 274, 274, 276, 276, 279, 279, 279, 303, 314, 314, 329, 329, 329, 390, 394, 394, 412, 412, 461, 461, 461, 515, 581], "ζ = 1/2*": [52, 52, 75, 83, 83, 88, 113, 113, 127, 132, 136, 136, 136, 137, 168, 168, 182, 198, 198, 218, 231, 260, 260, 278, 283, 283, 287, 287, 305, 306, 306, 314, 339, 341, 341, 391, 394, 394, 409, 420, 453, 453, 453, 503, 581], "ζ = 1": [74, 74, 77, 93, 93, 114, 114, 126, 134, 134, 137, 144, 149, 153, 173, 175, 175, 180, 180, 203, 212, 246, 246, 275, 288, 288, 290, 290, 296, 302, 302, 336, 358, 358, 375, 392, 392, 392, 403, 438, 438, 443, 451, 469, 580]}, "(ζ, ζ, 0)": {"ζ = 0": [0, 0, 0, 70, 70, 70, 117, 117, 117, 127, 127, 128, 128, 128, 175, 175, 177, 205, 205, 225, 247, 274, 274, 274, 276, 276, 279, 279, 279, 303, 314, 314, 329, 329, 329, 390, 394, 394, 412, 412, 461, 461, 461, 515, 581], "ζ = 1/2*": [66, 75, 81, 81, 91, 112, 114, 119, 122, 132, 132, 135, 151, 160, 160, 161, 188, 189, 197, 206, 218, 260, 262, 262, 287, 290, 291, 295, 296, 302, 312, 314, 341, 358, 368, 391, 394, 395, 408, 421, 427, 446, 461, 499, 581], "ζ = 1": [74, 74, 77, 93, 93, 114, 114, 126, 134, 134, 137, 144, 149, 153, 173, 175, 175, 180, 180, 203, 212, 246, 246, 275, 288, 288, 290, 290, 296, 302, 302, 336, 358, 358, 375, 392, 392, 392, 403, 438, 438, 443, 451, 469, 580]}, "(ζ, ζ, ζ)": {"ζ = 0": [0, 0, 0, 70, 70, 70, 117, 117, 117, 127, 127, 128, 128, 128, 175, 175, 177, 205, 205, 225, 247, 274, 274, 274, 276, 276, 279, 279, 279, 303, 314, 314, 329, 329, 329, 390, 394, 394, 412, 412, 461, 461, 461, 515, 581], "ζ = 1/4*": [45, 45, 72, 78, 80, 80, 114, 114, 126, 127, 132, 132, 139, 139, 171, 171, 181, 201, 201, 214, 235, 266, 269, 269, 281, 281, 286, 289, 289, 305, 316, 316, 332, 337, 337, 390, 390, 397, 417, 417, 449, 449, 464, 510, 581], "ζ = 1/2": [66, 66, 74, 94, 94, 104, 104, 126, 126, 136, 145, 145, 152, 152, 159, 159, 176, 196, 196, 208, 214, 262, 263, 263, 287, 287, 290, 292, 292, 306, 310, 310, 336, 375, 375, 397, 397, 398, 398, 406, 434, 434, 466, 505, 581]}}, "density_of_states": {"bin_width_cm-1": 40, "percent_of_modes": [0, 6, 11, 14, 10, 5, 7, 17, 4, 9, 7, 5, 2, 0, 2]}, "mean_frequency_cm-1": 256, "mean_frequency_by_element_cm-1": {"Sr": 145, "Hf": 157, "O": 352}, "debye_temperature_of_the_mean_frequency_K": 492, "widest_gap_cm-1": 65, "branch_groups": [{"branches": 44, "range_cm-1": [0, 515], "kinetic_energy_percent": {"O": 52, "Sr": 41}}, {"branches": 1, "range_cm-1": [580, 581], "kinetic_energy_percent": {"O": 99}}], "zero_point_energy_meV_per_atom": 47.7, "vibrational_free_energy_meV_per_atom": {"50 K": 47, "100 K": 45, "200 K": 32, "298 K": 11, "600 K": -96, "1000 K": -295}, "vibrational_entropy_J_per_K_mol_atoms": {"50 K": 1.9, "100 K": 6.9, "200 K": 17.2, "298 K": 25.3, "600 K": 41.3, "1000 K": 53.8}, "isochoric_heat_capacity_J_per_K_mol_atoms": {"50 K": 4.3, "100 K": 10.8, "200 K": 18.5, "298 K": 21.5, "600 K": 24.0, "1000 K": 24.6}, "isochoric_specific_heat_at_298_K_J_per_g_K": 0.388, "mean_on_site_force_constant_N_per_m": {"Sr": 127, "Hf": 345, "O": 125}, "rms_displacement_along_one_axis_at_298_K_Å": {"Sr": 0.081, "Hf": 0.06, "O": 0.081}, "rms_displacement_along_one_axis_at_0_K_Å": {"Sr": 0.039, "Hf": 0.028, "O": 0.058}}, "ground_state": {"method": "r²SCAN", "program": "dft", "energy_above_hull_meV_per_atom": 24, "magnetic_order": "none"}, "notes_on_the_results": {"notes": ["The optical frequencies at Γ are without the shift of the longitudinal modes, which takes none above the highest.", "The zone's boundary is listed only where a wave doubles the cell. The softest mode there has 71% of its kinetic energy on Sr and 21% on Hf, and moves the atoms mostly across the wavevector. Sr moves furthest."]}, "run_times": {"this_property": ["r²SCAN single point, 7 runs (15 atoms, 4×4×4 k-mesh): 11 to 31 s each on 4 vCPUs (AMD EPYC), summing to 3.2 min.", "r²SCAN single point, 11 runs (30 atoms, 32 k-points): 17 to 33 s each on 16 vCPUs (AMD EPYC), summing to 3.8 min.", "r²SCAN DFPT permittivity and Born charges with their ground state (15 atoms, 4×4×4 k-mesh, further k-points of its own for the field's response): 10 s on 16 vCPUs (AMD EPYC).", "phonopy, phonon spectrum and thermal properties from given force constants (15 atoms): 2 s on 4 vCPUs (AMD EPYC).", "phonopy, phonon density of states from given force constants (15 atoms): 2 s on 4 vCPUs (AMD EPYC).", "phonopy, phonon dispersion from given force constants (15 atoms): 2 s on 4 vCPUs (AMD EPYC).", "Together these used 77 vCPU-minutes."]}}